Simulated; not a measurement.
{"formula": "FrBeF3", "space_group": "Pnma", "property": "electric field gradients and quadrupole couplings", "method": {"name": "r²SCAN", "program": "dft", "known_error": "In our tests on 74 crystals, 83 quadrupole couplings of various elements lay typically 10% from the measured ones, and within 25% four times in five, though small ones can be far off."}, "notes": ["The gradients are for atoms at rest. Vzz is the tensor's principal value of largest size. A coupling is the size of eQVzz/h, for the isotope's tabulated quadrupole moment Q (Stone, IAEA, INDC(NDS)-0833, 2021). A site's number counts its element's sites in the structure's order.", "We haven't compared a gradient at Fr with measurement, so the known error doesn't cover it.", "The values leave out spin–orbit coupling.", "The remaining notes are on the crystal's structure and ground state.", "Nearly all the compounds of Fr from which the hull is built are copies of like elements' compounds, so a missing competing phase is likelier than usual.", "The gap of a halide in r²SCAN is typically 25 to 35% too narrow, by our tests.", "With spin–orbit coupling a gap in r²SCAN is usually too narrow, so it needn't be nearer the real one than the gap without."], "structure": {"cell": {"a": 4.893, "b": 6.187, "c": 12.737}, "sites": [["Fr", "4c", 0.2352, 0.25, 0.1062], ["Be", "4c", 0.3125, 0.25, 0.8196], ["F", "4c", 0.1274, 0.25, 0.7169], ["F", "8d", 0.2379, 0.5441, 0.3811]], "relaxed_in": "r²SCAN", "starting_structure": "a guess, made by putting other elements into another crystal's structure, with its cell estimated from like compounds, by learned potentials and a fit to DFT's volumes"}, "values": {"sites": {"Fr": {"Vzz_1e21_V_per_m2": 18.4, "asymmetry": 0.39}, "Be": {"Vzz_1e21_V_per_m2": -0.35, "asymmetry": 0.63, "Vzz_axis": "along b", "isotope": "9Be", "quadrupole_coupling_size_MHz": 0.451, "highest_NQR_line_MHz": 0.24}, "F1": {"Vzz_1e21_V_per_m2": 8.98, "asymmetry": 0.26}, "F2": {"Vzz_1e21_V_per_m2": 5.17, "asymmetry": 0.13}}}, "ground_state": {"method": "r²SCAN", "program": "dft", "energy_above_hull_meV_per_atom": 2, "magnetic_order": "none"}, "run_times": {"this_property": ["r²SCAN single point with electric field gradients (20 atoms, 96 k-points): 30 s on 4 vCPUs (Intel Xeon)."]}}